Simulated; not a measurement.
{"property": "adsorption energy", "adsorbate": "HfCp(NMe2)3", "adsorbate_name": "(cyclopentadienyl)tris(dimethylamido)hafnium", "adsorbate_formula": "C11H23HfN3", "surface": "bare CoSi₂(111), ending in a Si–Co–Si trilayer", "series": ["Adsorption of compounds of Hf on bare CoSi₂(111), ending in a Si–Co–Si trilayer, changing the ligands", "Adsorption of HfCp(NMe2)3 on bare silicides and aluminides, changing the compound"], "definition": "The energy of the slab with one adsorbate, less those of the relaxed clean slab and the free adsorbate, so that a negative one means binding. It has no zero-point, thermal or spin–orbit term.", "method": "Plane-wave PAW DFT, with a dipole correction and Gaussian smearing of 0.2 eV, extrapolated to none. r²SCAN+rVV10 relaxed the slabs at a cutoff of 570 eV with a shifted 3×3 mesh. rev-vdW-DF2 and vdW-DF2 each relaxed the lowest structure and its references again, with no search of its own (so a looser form may be lower in it) and with the slab scaled to its own lattice, at 510 eV (570 for vdW-DF2). The free adsorbate is in a box, at Γ with 0.01 eV of smearing, relaxed from a conformer that the learned potential OrbMol chose. The DFT code's cutoffs are the middle of a smooth edge, and its single points have its search for lower electronic states. The slab's runs have no spin.", "slab": "The slab was cut from the bulk crystal, with 3 Si–Co–Si trilayers. The lowest is held at the bulk's places. Its cell has 54 Si and 27 Co, and one adsorbate on one side, which is 0.91 per nm².", "search": "The learned potential PET-MAD with D3 and another learned potential proposed poses from 240 starts and 48 further moves. DFT took a few steps in 13 trials, and went on to relax 3. The search was for the whole molecule, and didn't look for its reactions, whose products may lie much lower. A further search with PET-MAD, from 80 more starts, let the molecule's ligands slip on its metal, and DFT's trials include its best whole poses. Starts were put in contact, so a barrier may lie between the gas and a structure here.", "known_errors": "This sort of face wasn't checked against measurements. On others r²SCAN+rVV10 mostly bound small adsorbates too strongly, with mean errors of 23% for atoms, radicals and CO on bare metals, 31% for other molecules there and 41% on bare conducting compounds. Against the RPA on its own structures, on Cu, Ru, Mo and TiN, r²SCAN+rVV10 bound molecules more strongly by 0.42 eV on average (44%, in 38 cases), and atoms and radicals by 0.45 eV (12%, in 17). rev-vdW-DF2 did so by 21% and 13%. In 70 random cases, two searches that were at least as thorough as this one differed by over 0.05 eV in five (by up to 1.2 eV, or about 50%), and in a sixth only one of them found a minimum with the molecule whole. So a lower structure is missed in a few per cent or more. In 25 cases, 1.3 to 2 times the area moved the energy by 0.02 eV on average (1%), and 0.19 at most. On ten metallic faces two more held layers moved CO's and O's energies by 0.06 eV on average (2%), and by 0.13 at most.", "notes": ["A ligand has slipped or loosened, so that 1 of the molecule's 5 Hf–C bonds are still near a normal length."], "doubts": ["Some of these results are doubtful; see the notes after them."], "adsorption_energy_eV": {"r²SCAN+rVV10": -2.66, "rev-vdW-DF2": -2.16, "vdW-DF2": -0.47}, "agreement": "The 3 functionals agree on the sign. They span 2.19 eV, or 82% of r²SCAN+rVV10's value.", "in_r²SCAN+rVV10": {"geometry": {"about": "A bond here is a distance within 0.4 Å of the sum of two covalent radii, or 0.3 Å with H.", "binding": "3 of its N are each bonded to 1 Si of the surface; its Hf is bonded to 3 Co and 1 Si of the surface. Within the adsorbate 3 Hf–C bonds opened.", "bonds_to_the_surface": {"adsorbate N (which had bonds to 2 C and 1 Hf) to surface Si": {"ang": [1.87, 1.87, 1.88], "bond_index_ICOBI": [0.61, 0.61, 0.6]}, "adsorbate Hf (which had bonds to 5 C and 3 N) to surface Co": {"ang": [3.2, 3.21, 3.22], "bond_index_ICOBI": [0.19, 0.19, 0.19]}, "adsorbate Hf (which had bonds to 5 C and 3 N) to surface Si": {"ang": [3.26], "bond_index_ICOBI": [0.08]}}, "height_of_its_lowest_Hf_over_the_outermost_Si_ang": 1.83, "its_most_changed_bonds_free_and_adsorbed_ang": {"Hf–C": [[2.512, 4.303], [2.537, 4.199], [2.535, 3.411], [2.554, 3.21]], "Hf–N": [[2.042, 2.277], [2.047, 2.259], [2.036, 2.229]], "C–C": [[1.41, 1.458], [1.417, 1.37], [1.418, 1.46], [1.412, 1.372]]}, "largest_move_in_the_slab_but_for_H_ang": {"Si": 0.14}, "shortest_distance_to_its_periodic_images_ang": 3.32}, "parts_of_the_energy_eV": {"straining_the_slab": 0.23, "straining_the_adsorbate": 4.18, "between_its_periodic_images_without_the_slab": -0.04, "joining_the_two_in_those_shapes": -7.03}, "rVV10's_term_within_the_whole_eV": -1.2, "bader_charges_e": {"net_on_the_adsorbate's_atoms": -0.74, "at_its_closest_bonds_before_and_after": {"adsorbate N (which had bonds to 2 C and 1 Hf)": [-1.25, -1.5], "surface Co": [-1.02, -1.09], "adsorbate Hf (which had bonds to 5 C and 3 N)": [2.35, 2.15], "surface Si": [0.41, 0.89]}}, "dipole_of_the_free_adsorbate_debye": 0.21, "work_function_clean_and_covered_eV": [5.33, 4.18], "d_band_centre_of_the_clean_site_from_the_fermi_level_eV": {"Co": -1.28}, "other_relaxed_structures": [{"binding": "3 of its N are each bonded to 1 Si of the surface.", "closest_bonds": ["adsorbate N (which had bonds to 2 C and 1 Hf) to surface Si, 1.88 Å", "adsorbate N (which had bonds to 2 C and 1 Hf) to surface Si, 1.89 Å"], "energy_from_the_same_zero_eV": -2.27}, {"binding": "Its Hf is bonded to 1 Co of the surface; 3 of its N are each bonded to 1 Si of the surface.", "closest_bonds": ["adsorbate Hf (which had bonds to 5 C and 3 N) to surface Co, 2.81 Å", "adsorbate N (which had bonds to 2 C and 1 Hf) to surface Si, 1.93 Å"], "energy_from_the_same_zero_eV": -2.22}], "structure": {"about": "In Å, from the slab's nearest atom, with z along the outward normal.", "cell_ang": [[11.259, 0.0, 0.0], [-5.629, 9.75, 0.0], [0.0, 0.0, 32.0]], "adsorbate": ["Hf 1.92 -1.13 1.74", "C 0.75 -1.56 4.70", "C 2.08 -1.28 4.15", "C 2.56 -0.16 4.95", "C 1.57 0.25 5.80", "C 0.44 -0.61 5.63", "H 0.10 -2.37 4.40", "H 2.77 -2.11 4.01", "H 3.56 0.23 4.93", "H 1.63 1.08 6.49", "H -0.50 -0.53 6.17", "C 3.09 -4.12 2.46", "N 1.94 -3.40 1.88", "C 0.72 -3.96 2.50", "H 3.18 -3.91 3.53", "H 2.94 -5.20 2.33", "H 4.02 -3.85 1.95", "H -0.15 -3.35 2.27", "H 0.54 -4.97 2.11", "H 0.86 -4.02 3.58", "C 3.96 1.39 2.40", "N 3.87 0.01 1.87", "C 4.89 -0.83 2.53", "H 3.44 2.08 1.75", "H 3.53 1.44 3.40", "H 5.02 1.68 2.43", "H 5.89 -0.49 2.24", "H 4.79 -0.77 3.61", "H 4.79 -1.87 2.21", "C 0.33 1.23 2.57", "N -0.01 -0.03 1.87", "C -1.28 -0.55 2.43", "H -0.39 2.02 2.30", "H 0.31 1.06 3.65", "H 1.31 1.59 2.26", "H -1.57 -1.46 1.92", "H -2.06 0.20 2.27", "H -1.15 -0.73 3.50"], "nearest_atoms_of_the_slab": ["Si 0.00 0.00 0.00", "Si 3.88 -0.03 0.00", "Si 1.93 -3.38 0.01", "Si 1.93 3.20 -0.11", "Si 5.69 -3.30 -0.10", "Si -1.82 -3.31 -0.10", "Si 0.07 -6.56 -0.18", "Si -3.70 -0.04 -0.18", "Si 3.80 -6.56 -0.17", "Co 1.94 0.97 -0.70", "Co 3.75 -2.19 -0.69", "Co 0.11 -2.19 -0.68", "Co -1.83 1.04 -0.82", "Si 3.79 2.10 -1.49", "Si 1.94 -1.14 -1.52", "Co 1.94 -5.48 -0.81", "Co 3.81 4.28 -0.73", "Co 5.70 1.04 -0.82", "Si -1.79 -1.15 -1.48", "Co -3.69 -2.22 -0.72", "Si 3.82 -4.36 -1.49", "Co 5.68 -5.47 -0.72", "Si 0.06 -4.35 -1.49", "Si 5.67 -1.16 -1.49", "Si 0.09 2.10 -1.49"]}}, "as_the_other_functionals_relaxed_it": {"rev-vdW-DF2": {"lattice_longer_by_percent": 0.8, "binding": "3 of its N are each bonded to 1 Si of the surface; its Hf is bonded to 3 Co of the surface. Within the adsorbate 3 Hf–C bonds opened.", "bond_from_its_N_to_Si_ang": 1.89}, "vdW-DF2": {"lattice_longer_by_percent": 3.1, "binding": "3 of its N are each bonded to 1 Si of the surface; its Hf is bonded to 3 Co of the surface. Within the adsorbate 4 Hf–C bonds opened.", "bond_from_its_N_to_Si_ang": 1.92}}, "orbital_levels_from_the_vacuum_eV": {"about": "An empty level within 1.2 eV of the vacuum is left out.", "r²SCAN+rVV10": {"free_adsorbate": {"highest_filled": -4.55}}}, "notes_on_the_results": {"doubts": ["It counts as whole, but has 4 Hf–C bonds stretched by over 18%, and so has gone part of the way to a reaction."]}, "runs_below": "They are those on the slab with its adsorbate, and any that ran out of memory. The references' had like inputs, and are left out with their warnings. The first steps were stopped after six on purpose, which the DFT code can call a failure.", "run_times": ["run in the DFT code that needed more memory, 3 runs: 83 to 795 s each on 8 vCPUs (AMD EPYC, Intel Xeon).", "relaxations with a learned potential, and not DFT (119 atoms): 54 s on one shared H100.", "search for poses with the learned potential PET-MAD-S 1.6.0 and D3, 2 runs (119 atoms): 1,890 to 1,947 s each on 16 vCPUs (AMD EPYC).", "r²SCAN+rVV10 first steps from several poses in the DFT code, 4 runs (119 atoms): 457 to 2,527 s each on 8 vCPUs (AMD EPYC, Intel Xeon).", "r²SCAN+rVV10 relaxation, 3 runs (119 atoms): 618 to 4,412 s each on 8 vCPUs (Intel Xeon).", "r²SCAN+rVV10 single point (119 atoms): 435 s on 16 vCPUs (AMD EPYC).", "r²SCAN+rVV10 single point, 2 runs (119 atoms): 381 to 652 s each on 8 vCPUs (AMD EPYC, Intel Xeon).", "rev-vdW-DF2 relaxation (119 atoms): 614 s on 8 vCPUs (AMD EPYC).", "rev-vdW-DF2 single point (119 atoms): 95 s on 8 vCPUs (AMD EPYC).", "vdW-DF2 relaxation (119 atoms): 559 s on 16 vCPUs (Intel Xeon).", "vdW-DF2 single point (119 atoms): 247 s on 8 vCPUs (Intel Xeon)."]}